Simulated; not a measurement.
{"formula": "EuAl2Ge2", "space_group": "P-3m1", "property": "magnetic ground state among collinear orders", "method": {"name": "r²SCAN", "program": "dft", "known_error": "On compounds whose moments are Eu's in our tests, it told rightly whether a magnet has a net moment or is an antiferromagnet in 40 of 65, gave a net moment to 25 of the 51 antiferromagnets, and gave moments to all 6 that have no magnetic order. Its competing phases and elements may have used one too. Put on one zero, their energies agreed within 0.13 meV per atom in nine of ten, but about one magnetic run in fifty ended in another state."}, "notes": ["The moments are spins alone, and a site's is that within a sphere whose radius is about 0.4 of its atom's shortest bond.", "The polarisation is averaged over about 0.1 eV.", "Eu's filled 4f levels lie too high, and can add states of one spin at the Fermi level, so the polarisation may be far too large.", "r²SCAN puts Eu's filled 4f levels too high, which narrows the gap of a compound of divalent Eu or closes it, and its volume can be 5% too small.", "r²SCAN can choose the wrong magnetic order in a metal."], "caution": "Some of these results are doubtful; see the notes after them.", "values": {"magnetic_order": "ferromagnetic", "kind_of_order_is_decided_in_this_method": false, "net_moment_μB_per_formula_unit": 6.94, "magnetisation_T": 0.73, "site_moments_μB": {"Eu": 6.79}, "spin_polarisation_at_fermi_level_percent": 72, "list_of_orders": [{"order": "spins opposed in none of the Eu–Eu pairs at 4.22 Å and all at 7.19 Å", "energy_meV_per_magnetic_atom": -1.5}, {"order": "spins opposed in none of the Eu–Eu pairs at 4.22 Å and half at 7.19 Å", "energy_meV_per_magnetic_atom": -0.9}, {"order": "parallel spins", "energy_meV_per_magnetic_atom": 0}, {"order": "spins opposed in 2/3 of the Eu–Eu pairs at 4.22 Å and none at 7.19 Å", "energy_meV_per_magnetic_atom": 13.3}]}, "measured": ["The measured magnetic order is antiferromagnetic, with ferromagnetic layers stacked antiferromagnetically along c, at 6 K, by neutron diffraction, on a single crystal (Pakhira et al., arXiv:2301.09613, 2023).", "A real order can be non-collinear, or repeat over a longer distance than any of the few arrangements that are calculated.", "Measured: saturation moment per atom 1.4 μB (trigonal CaAl2Si2-type, single crystal, 2 K, isothermal magnetization)."], "structure": {"cell": {"a": 4.217, "c": 7.186}, "sites": [["Eu", "1a", 0, 0, 0], ["Al", "2d", "1/3", "2/3", 0.3709], ["Ge", "2d", "1/3", "2/3", 0.7339]], "relaxed_in": "r²SCAN", "starting_structure": "a measured one from the Crystallography Open Database"}, "ground_state": {"method": "r²SCAN", "program": "dft", "energy_above_hull_meV_per_atom": 0}, "notes_on_the_results": {"notes": ["By their coarse meshes of k-points, the list's energies can be several meV off.", "The magnetic order is undecided, since the lowest states are too close to rank with confidence. One of them has opposed spins and no net moment, and the values are for another.", "This is the lowest state found from eight collinear starts. The list's distances and energies, per Eu, are from rougher runs with fewer k-points, on the structure relaxed from parallel spins. With the full k-points, and relaxed only where that promised a gain, the best other state lies 0.2 meV per Eu higher. The list leaves out further states, from +14.2 up."]}}